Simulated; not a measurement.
{"formula": "Rb2SnP2", "space_group": "Ibam", "property": "spin–orbit splittings at the band edges", "method": {"name": "r²SCAN with spin–orbit coupling", "program": "dft", "known_error": "In our tests on 11 semiconductors with no atom heavier than tellurium, r²SCAN's split-off energies were typically 5% under the measured ones (in Carrier and Wei, arXiv:cond-mat/0403409), while its gaps are usually too narrow, and its spin splittings have had only one test against measurement (Sakano et al., arXiv:1205.3005)."}, "notes": ["The bands, and so the gap, were made self-consistent with spin–orbit coupling, with no atom moved.", "The crystal has an inversion, which with time reversal keeps every level twofold, so no band's spins are split.", "Coordinates of k are in the reciprocal axes of the conventional cell.", "The remaining notes are on the crystal's structure and ground state.", "The gap in r²SCAN+rVV10 is typically 20 to 30% too narrow, by our tests."], "structure": {"cell": {"a": 7.301, "b": 13.67, "c": 6.703}, "sites": [["Rb", "8j", 0.1543, 0.3526, 0], ["Sn", "4a", 0, 0, 0.25], ["P", "8j", 0.1804, 0.1008, 0]], "relaxed_in": "r²SCAN+rVV10", "starting_structure": "a calculated one, made by putting other elements into a structure from the Materials Project or the Crystallography Open Database and relaxing it with the learned potential PET-OMat"}, "values": {"r²SCAN_gap_without_the_coupling_eV": 1.66, "r²SCAN_gap_with_the_coupling_eV": 1.66, "valence_top_at": "zone-boundary point k = (0, 1, 0)", "conduction_bottom_at": "near k = (0.01, 0.97, 0.37)", "valence_spin_splitting_meV": 0, "valence_spin_splitting_coefficient_α_eV_Å": 0, "conduction_spin_splitting_meV": 0, "conduction_spin_splitting_coefficient_α_eV_Å": 0}, "ground_state": {"method": "r²SCAN+rVV10", "program": "dft", "energy_above_hull_meV_per_atom": 11, "magnetic_order": "none"}, "notes_on_the_results": {"notes": ["Without the coupling, neither edge is a threefold level that lies clear of the other bands, so no split-off energy is given."]}, "run_times": {"this_property": ["r²SCAN single point, 2 runs (10 atoms): 12 s (32 k-points) and 20 s (135 k-points) on 4 vCPUs (Intel Xeon).", "r²SCAN single point with band energies, 3 runs (10 atoms, 32 k-points): from 21 s (bands at 41 k-points) to 48 s (bands at 62 k-points) on 4 vCPUs (Intel Xeon), summing to 93 s.", "r²SCAN+SOC single point with band energies (10 atoms, 32 k-points, with a search for the band edges over many further k-points): 12 s on 16 vCPUs (Intel Xeon).", "Together these used 12 vCPU-minutes."]}}